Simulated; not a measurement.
{"formula": "AgBiSCl2", "space_group": "Cmcm", "property": "point defect", "of": {"defect": "interstitial H"}, "method": {"name": "r²SCAN supercell at one k-point, searched from several starting structures in PBEsol, corrected for its size, and set against HSE06's band edges", "program": "VASP 6.6.1, with our DFT code for the band edges and the permittivity, and pydefect 0.10.1 for the correction"}, "notes": ["H₂ is taken as no richer than at 1000 K and 1 bar, and all else is at 0 K. Steam and hydrogen's other gaseous compounds are counted only as solids at 0 K, so in a crystal that hydrogen reduces easily the true formation energy is higher.", "The remaining notes are on the crystal's structure and ground state.", "r²SCAN puts Cu's and Ag's filled d levels too high, so such a compound's gap is typically 1 to 2 eV too narrow, and can close.", "With spin–orbit coupling a gap in r²SCAN is usually too narrow, so it needn't be nearer the real one than the gap without."], "caution": "Some of these results are doubtful; see the notes after them.", "structure": {"cell": {"a": 4.022, "b": 13.846, "c": 8.741}, "sites": [["Ag", "4a", 0, 0, 0], ["Bi", "4c", 0, 0.2911, 0.25], ["S", "4c", 0, 0.9186, 0.25], ["Cl", "8f", 0, 0.3427, 0.5614]], "relaxed_in": "r²SCAN", "starting_structure": "a measured one from the Crystallography Open Database"}, "values": {"host_band_gap_eV": 1.96, "stable_charges": [1, 0, -1], "transition_levels": [{"charges": "+1/0", "above_valence_band_eV": 1.45, "below_conduction_band_eV": 0.52, "kind": "electron localised at the defect"}, {"charges": "0/-1", "above_valence_band_eV": null, "below_conduction_band_eV": null}], "formation_energy_with_fermi_level_at_valence_band_top_eV": {"+1": 0.19, "0": 1.63, "-1": 3.3}, "formation_energy_with_fermi_level_in_mid_gap_eV": 1.17, "growth_for_these_energies": {"favours_the_defect": "most", "chemical_potentials_from_elements_at_0_K_eV": {"H": -0.71}, "in_equilibrium_with": ["H₂ gas at 1000 K and 1 bar"]}, "unpaired_electrons": {"+1": 0, "0": 1, "-1": 0}, "capture_of_a_carrier": {"charge_before": 0, "captures": "hole", "zero_phonon_line_eV": 1.45, "relaxation_energy_eV": 0.85, "mean_phonon_energy_meV": 14, "huang_rhys_factor": 61.7, "classical_barrier_to_nonradiative_capture_eV": 0.1, "emission_peak_if_radiative_eV": 0.59, "emission_width_at_300_K_eV": 0.5}}, "ground_state": {"method": "r²SCAN", "program": "our DFT code", "energy_above_hull_meV_per_atom": 0, "magnetic_order": "none"}, "notes_on_the_results": {"notes": ["Charges from +1 to −1 were calculated, in a supercell of 50 atoms whose images lie 11.3 Å apart. There, at one mean-value k-point, away from Γ, VASP relaxed twelve defect structures with PBEsol, and then, with r²SCAN, the best at each charge that the defect held. A relaxation stops, often at its first step in the second functional, once it is predicted to gain under 4 meV more in the first or 8 meV in the second, and that gain is counted. One that runs out of steps may have up to 50 meV left. The size correction (after Kumagai and Oba) uses a static permittivity taken as 14 to 166 by axis. In our DFT code's perturbation theory with r²SCAN a polar vibration is too near zero in frequency to fix the permittivity, and that vibration is taken as real and very soft.", "Aligned by the mean electrostatic potential, HSE06's valence-band top lies 0.55 eV below r²SCAN's, and its conduction-band bottom 0.13 eV above r²SCAN's, whose gap is 1.28 eV with the supercell's settings. These values leave out spin–orbit coupling, which narrows the ground state's gap by 0.39 eV. Unless it is said below, a deep level stays put while those edges move, so its depth changes by that edge's shift.", "At the level (+1/0) the electron is localised on a single Bi (one with 4 Cl and 1 S neighbours). Its energy is taken from the orbital that it fills, in the distorted cell with that orbital empty, since r²SCAN would spread it out, and moves with the conduction-band bottom from r²SCAN to HSE06. The level (0/−1) isn't settled, since if the localised electron comes out too deep, it comes out too near the conduction band. The crossing (+1/−1) doesn't depend on that, and lies 1.56 eV above the valence-band top.", "At a charge of +1, it has 1 S at 1.36 Å. At a charge of −1, it has 1 S at 1.34 Å, and one S atom has moved 1.0 Å towards it. At a charge of 0 the defect has the localised electron. 61% of its orbital is on one Bi, with 6% on one Cl nearby. The Bi's bond to S, of 2.63 Å, lengthens by 0.04 Å, and its 4 bonds to Cl, of 2.69 to 2.87 Å, change by between −0.06 and +0.52 Å. The Bi moves 0.47 Å relative to those neighbours.", "At a charge of 0 the defect can capture a hole from the valence-band top, which frees 1.45 eV. The atoms then move, by 8.4 amu^½ Å in mass-weighted distance, and give 0.85 eV to phonons, so the emission peaks at 0.59 eV. Of that relaxation, 0.21 eV is the correction for the cell's size, mostly for the ions' polarisation beyond it. The motion and its forces are only those within the cell. By the forces that set off that motion, the phonons' mean energy is 14 meV, and so the Huang–Rhys factor is 62. That makes the band 0.26 eV wide at half its height in the cold, and 0.50 eV at 300 K. The two states' parabolas cross 0.10 eV up, which is the classical barrier to capture without light. Any error in HSE06's gap passes into these energies. Stiff modes rule the phonons' mean energy, so the Huang–Rhys factor is a lower bound. The hole is taken from its band's edge, though by this method it first traps itself in this crystal, by perhaps 0.19 eV, which would lower the zero-phonon line by as much. In our tests in GaN, this method's emission peaks were 0.15 to 0.9 eV too low.", "In r²SCAN the lowest state at a charge of −1 came from the proton's own structure, and lies 0.25 eV below the best from the other starting structures. From +1 to that state the H stays bonded to S, and one Bi–Cl bond lengthens from 2.70 to 3.33 Å.", "H is bonded at −1 as it is at +1, so it isn't a hydride there, and the two electrons are on the host.", "These numbers aren't settled, and are only for information. Counted from the valence-band top, the runs put the level (0/−1) at 1.67 eV.", "The charge 0 is stable by only 0.11 eV, which is within this method's error, so it may not be stable at all. Only its likeliest places were calculated, so a lower one may have been missed. Only the nearest neighbours are listed, so longer bonds may be left out."], "on_the_method": {"known_error": "This sort of defect wasn't checked systematically, but donors' levels deeper than 0.1 eV were 0.4 eV from measured ones on average, and anion vacancies' 0.6 eV; formation energies were 0.5 eV off for Schottky and Frenkel pairs, nearly all in halides, and a like calculation of neutral oxygen vacancies was 0.8 eV off."}}, "run_times": {"this_property": ["Our DFT code, r²SCAN single point, 2 runs (10 atoms): 8 s (40 k-points) and 18 s (162 k-points) on 4 vCPUs (AMD EPYC).", "Our DFT code, HSE06 single point with band energies (10 atoms, 81 k-points, bands at 2 k-points): 68 s on 16 vCPUs (AMD EPYC).", "Our DFT code, r²SCAN single point with band energies (10 atoms, 96 k-points, bands at 4 k-points): 12 s on 4 vCPUs (Intel Xeon).", "Our DFT code, r²SCAN DFPT Γ-point phonons, permittivity and Born charges with their ground state (10 atoms, 120 k-points, further k-points of its own for the field's response): 61 s on 16 vCPUs (AMD EPYC).", "Our DFT code, r²SCAN DFPT Γ-point phonons with their ground state (10 atoms, 400 k-points): 73 s on 16 vCPUs (AMD EPYC).", "pydefect, finite-size charge corrections, 17 runs: 2 to 3 s each on 4 vCPUs, summing to 39 s.", "Its runs, timed or not, include those on the perfect crystal, and any on an element, but not those behind its hull of competing phases."]}}